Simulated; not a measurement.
{"formula": "GaNbO4", "space_group": "C2/m", "property": "point defect", "of": {"defect": "F on O's site", "site": ["O", "4i", 0.1379, 0, 0.0162]}, "method": {"name": "r²SCAN supercell at one k-point, searched from several starting structures in PBEsol, relaxed in VASP, given its energies by single points in our DFT code, corrected for its size, and set against HSE06's band edges", "program": "VASP 6.6.1 for the supercells' structures, with our DFT code for their energies, our DFT code for the band edges and the permittivity, and pydefect 0.10.1 for the correction", "known_error": "Twenty donors' levels were 0.15 eV from measured ones on average, but the seven deeper than 0.1 eV were 0.4 off and the worst 1.4; formation energies were 0.5 eV off for Schottky and Frenkel pairs, nearly all in halides, and a like calculation of neutral oxygen vacancies was 0.8 eV off. All those tests but the oxygen vacancies' had VASP's energies for the supercells, and not our DFT code's. The cells weren't relaxed again in our DFT code, which would usually change the energies only slightly. A capture's relaxation and emission peak are more sensitive to that."}, "notes": ["The remaining notes are on the crystal's structure and ground state.", "In a wide-gap oxide of Ti, V, Nb, Ta, Mo or W, the gap in r²SCAN is typically 0 to 15% below the measured edge of absorption, by our tests."], "caution": "Some of these results are doubtful; see the notes after them.", "structure": {"cell": {"a": 12.491, "b": 3.795, "c": 6.622, "beta": 107.9}, "sites": [["Ga", "4i", 0.1976, 0, 0.316], ["Nb", "4i", 0.1035, 0, 0.7323], ["O", "4i", 0.0543, 0, 0.3649], ["O", "4i", 0.1379, 0, 0.0162], ["O", "4i", 0.259, 0, 0.6454], ["O", "4i", 0.3621, 0, 0.2979]], "relaxed_in": "r²SCAN", "starting_structure": "a measured one from the Crystallography Open Database"}, "values": {"host_band_gap_eV": 5.12, "stable_charges": [1, 0], "further_charges_may_be_stable": true, "transition_levels": [{"charges": "+1/0", "above_valence_band_eV": 4.24, "below_conduction_band_eV": 0.88}], "formation_energy_with_fermi_level_at_valence_band_top_eV": {"+1": -3.3, "0": 0.94, "-1": 6.88}, "formation_energy_with_fermi_level_in_mid_gap_eV": -0.74, "growth_for_these_energies": {"favours_the_defect": "most", "chemical_potentials_from_elements_at_0_K_eV": {"F": -3.89, "O": -3.36}, "in_equilibrium_with": ["solid GaO from our own calculations", "solid NbO₂F from our own calculations"]}, "unpaired_electrons": {"+1": 0, "0": 1}, "capture_of_a_carrier": {"charge_before": 0, "captures": "hole", "zero_phonon_line_eV": 4.24, "relaxation_energy_eV": 0.72, "mean_phonon_energy_meV": 91, "huang_rhys_factor": null, "classical_barrier_to_nonradiative_capture_eV": null, "emission_peak_if_radiative_eV": 3.53, "emission_width_at_300_K_eV": 0.62}}, "ground_state": {"method": "r²SCAN", "program": "our DFT code", "energy_above_hull_meV_per_atom": 0, "magnetic_order": "none"}, "notes_on_the_results": {"notes": ["Charges from +1 to −1 were calculated, in a supercell of 72 atoms whose images lie 9.5 Å apart. There, at one mean-value k-point, away from Γ, VASP relaxed ten defect structures with PBEsol, and then, with r²SCAN, the best at each charge that the defect held. A relaxation stops, often at its first step in the second functional, once it is predicted to gain under 4 meV more in the first or 8 meV in the second, and that gain is counted. One that runs out of steps may have up to 50 meV left. The size correction (after Kumagai and Oba) uses a static permittivity of 11.7 to 18.9 by axis. Of three sites it is on the one that is lowest at a charge of +1, by 0.08 and 0.38 eV in PBEsol. Its other charges were started only there, and on another site its levels may differ. Of the four sites that O has, only three were calculated.", "Aligned by the mean electrostatic potential, HSE06's valence-band top lies 0.73 eV below r²SCAN's, and its conduction-band bottom 0.39 eV above r²SCAN's, whose gap is 4.00 eV with the supercell's settings. Unless it is said below, a deep level stays put while those edges move, so its depth changes by that edge's shift.", "The formation energies and levels are from single points in our DFT code with r²SCAN, at the same k-point, on the structures that VASP relaxed: the perfect cell's and the defect's at charges of +1, 0 and −1. The elements' energies are our DFT code's too, as the chemical potentials are. The structures, the spins, the orbitals that decide which states count and the relaxation that follows a capture are VASP's. So are r²SCAN's own gap and band edges above, and the energy by which the perfect crystal traps a carrier, which therefore compares only roughly with the energies here.", "At a charge of +1, it has 1 Ga at 1.96 Å and 1 Nb at 2.00 Å, where O had 1 Nb at 1.80 Å and 1 Ga at 1.89 Å. At a charge of 0, with one unpaired electron and 67% of the atoms' spin on one Nb, it has 1 Ga at 1.92 Å and 1 Nb at 2.06 Å, where O had 1 Nb at 1.80 Å and 1 Ga at 1.89 Å.", "At a charge of 0 the defect can capture a hole from the valence-band top, which frees 4.24 eV. The atoms then move, by 1.0 amu^½ Å in mass-weighted distance, and give 0.72 eV to phonons, so the emission peaks at 3.53 eV. Of that relaxation, 0.32 eV is the correction for the cell's size, mostly for the ions' polarisation beyond it. The motion and its forces are only those within the cell. By the forces that set off that motion, the phonons' mean energy is 91 meV. That makes the band 0.60 eV wide at half its height in the cold, and 0.62 eV at 300 K. The classical barrier to capture and the Huang–Rhys factor are too sensitive to the small forces that were left on the initial structure to be given. Any error in HSE06's gap passes into these energies. Stiff modes rule the phonons' mean energy, so a Huang–Rhys factor made from it would be a lower bound. The hole is taken from its band's edge, though by this method it first traps itself in this crystal, by 0.57 eV, which would lower the zero-phonon line by as much. In our tests in GaN, this method's emission peaks were 0.15 to 0.9 eV too low.", "At a charge of −1 the extra electrons spread widely from each of the search's usual starting structures that settled in PBEsol, whose conduction band lies too low. A DX centre isn't ruled out.", "F₂ and O₂ are taken as no richer than at 1000 K and 1 bar, and all else is at 0 K. With the Fermi level less than 3.30 eV above the valence-band top its energy is below zero, so it would form until it had pushed the Fermi level back.", "At a charge of −1, where it isn't stable, the last carriers may be the band's own, which only so small a cell holds near the defect. Only the nearest neighbours are listed, so longer bonds may be left out. In such a compound of Nb, HSE06's gap may be too wide as well as too narrow, and the levels' depths err with it. The edges' error also passes into the formation energies of charged states, and of those with a shallow or localised carrier.", "The remaining notes are on the crystal's structure and ground state.", "The crystal's relaxation began in space group C2 with 12 atoms in the primitive cell, and ended within 0.03 Å of the higher symmetry of space group C2/m."]}, "run_times": {"this_property": ["Our DFT code, r²SCAN single point, 5 runs: from 6 s (12 atoms, 72 k-points) to 1.9 min (72 atoms, 1 k-point, spin-polarised) on 4 vCPUs, summing to 4.3 min.", "Our DFT code, HSE06 single point with band energies (12 atoms, 36 k-points, bands at 6 k-points): 44 s on 16 vCPUs (AMD EPYC).", "Our DFT code, r²SCAN single point with band energies (12 atoms, 135 k-points, bands at 4 k-points): 9 s on 4 vCPUs (AMD EPYC).", "Our DFT code, r²SCAN DFPT Γ-point phonons, permittivity and Born charges with their ground state (12 atoms, 72 k-points, further k-points of its own for the field's response): 23 s on 16 vCPUs (AMD EPYC).", "pydefect, finite-size charge corrections, 12 runs: 2 to 3 s each on 4 vCPUs (AMD EPYC), summing to 29 s.", "Its runs, timed or not, include those on the perfect crystal, and any on an element, but not those behind its hull of competing phases."]}}